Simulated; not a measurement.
{"formula": "BaSr2Ag6", "space_group": "P6/mmm", "property": "optical response and colour of a metal", "method": {"name": "r²SCAN", "program": "dft", "known_error": "In our tests on 21 metals, its reflectance near 633 nm missed the measured one by 4 percentage points in the median, but by 19 to 28 in copper, TiN and AuAl₂, and in an earlier test by 38 in VN."}, "notes": ["The spectrum is that of independent particles, without local fields or spin–orbit coupling. The free electrons' damping isn't calculated, but taken as 0.1 eV. The transitions between bands are smeared by 0.1 eV, and their lifetimes, which would smooth peaks and dips, are left out.", "A reflectance is a flat surface's at normal incidence, and the colour is that of its mirror reflection in daylight. They and ε are means over polarisations. The film is free-standing and has that mean ε, and the sunlight is AM1.5G. The sphere is far smaller than the wavelength, and a value for a range is a mean over photon energy.", "r²SCAN puts the filled d bands of Ag too high, so any transitions from them begin too low, in a true metal by some tenths of an eV.", "The lowest plasmon is taken as the first energy at which ε₁ rises through zero with an ε₂ under 2, or under 5 if that zero is sharp. The strongest peak of energy loss can lie far higher. Over 8 eV ε₁ often grazes zero, so the plasmon can be many eV wide, and another zero could have counted. Its energy hasn't been tested against measurement."], "values": {"unscreened_plasma_energy_of_free_electrons_eV": 4.58, "least_unscreened_plasma_energy_over_polarisations_eV": 3.8, "polarisation_of_plasmon_and_onset": "across c", "lowest_plasmon_eV": 8.0, "interband_onset_eV": null, "reflectance_percent": {"450 nm": 58, "550 nm": 63, "633 nm": 61, "650 nm": 61}, "permittivity_at_633_nm": {"ε1": -8.9, "ε2": 13}, "interband_ε2": {"0.5 eV": 39, "0.75 eV": 24, "1 eV": 12, "1.25 eV": 14, "1.5 eV": 21, "2 eV": 12, "3 eV": 5.3, "5 eV": 3.5}, "plasmonic_quality_−ε1/ε2_at_633_nm": 0.67, "colour_CIELAB": {"L*": 83, "a*": -2, "b*": 4, "C*": 5}, "sunlight_absorbed_by_an_opaque_piece_percent": 38, "daylight_through_a_10_nm_film_percent": 40, "width_of_hyperbolic_range_eV": 0.0, "absorption_of_a_small_sphere_in_water_um2_per_um3": {"400 to 700 nm": 33, "700 to 1350 nm": 8.4}, "mean_interband_ε2_from_800_to_2500_nm": 20}, "structure": {"cell": {"a": 8.303, "c": 4.17}, "sites": [["Ba", "1a", 0, 0, 0], ["Sr", "2c", "1/3", "2/3", 0], ["Ag", "6k", 0.3356, 0, 0.5]], "relaxed_in": "r²SCAN", "starting_structure": "a calculated one from the Alexandria database"}, "ground_state": {"method": "r²SCAN", "program": "dft", "energy_above_hull_meV_per_atom": 16, "magnetic_order": "none"}, "notes_on_the_results": {"notes": ["The free electrons' plasma energy is 4.58 eV (4.9 across c and 3.8 along c). The plasmon is given for light polarised across c, where the crystal conducts best. That polarisation's ε₁ first rises through zero at 1.31 eV, but with an ε₂ of 21 that is too damped to count as a plasmon. The lowest zero that is sharp, or has little loss, is the plasmon at 8.00 eV.", "Up to 8 eV, the mean ε₂ of the transitions between bands has local peaks of 21 at 1.5 eV and 3.7 at 4.9 eV. For light polarised across c, the ε₂ of the transitions between bands is already over 1 at 0.3 eV, the lowest energy that is looked at, so no onset is given. A clear window, in which it stays under 1 just above the plasmon, is looked for only where the plasmon lies under 5 eV.", "At 633 nm, by axis, ε is −13 + 15i across c and −0.54 + 10i along c. Depending on the polarisation, it reflects 70% across c and 44% along c, a contrast of 26 points.", "Between 0.5 and 5 eV, a small sphere of it in water absorbs with its most prominent peak at 3.40 eV, where its cross-section for each volume is 115 μm² per μm³ and ε is −2.9 + 2.4i for the polarisation that absorbs most. The sphere's plasmon needs ε₁ near −3.5 and a small ε₂.", "From 5.47 eV to 6.62 eV, ε₁ is negative for one polarisation and positive for another, and that is the widest of several such stretches. But to count as hyperbolic it has to be larger in size than ε₂ in both, and no such range is 0.05 eV wide. Within that stretch it comes nearest at 5.72 eV, where ε is −0.41 + 3.1i across c and 0.71 + 3.8i along c."]}, "run_times": {"this_property": ["r²SCAN single point with independent-particle optics (9 atoms, 297 k-points, 158 bands, k·p interpolation between the k-points): 1.8 min on 4 vCPUs (AMD EPYC)."]}}